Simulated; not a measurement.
{"formula": "NiCu2Zn", "space_group": "I-4m2", "property": "orbital make-up of the electronic states", "method": {"name": "r²SCAN, with Löwdin's projections of the states", "program": "our DFT code", "known_error": "In our tests on 61 crystals, our DFT code and VASP agreed within 0.05 eV on a centre and 1 point on a share nine times in ten, but another choice of orbitals often changes a share by 10 to 60% of itself, and typically moves a centre by 0.1 eV, or by 0.3 for an early metal's d and 0.7 for a metal's p."}, "notes": ["Our DFT code projects the states on free atoms' orbitals, made orthogonal by Löwdin's method, and our own script averages over energy, so counts and shares are approximate.", "A shell's centre is the mean energy of the middle 80% of its filled states, over all its element's atoms, and its marks are the means around their 10% and 90% points. Its count includes its share of the bonds, so a formally empty shell has one too.", "In our tests against measurement (in arXiv:1505.05245 and arXiv:2007.11150), r²SCAN put the d states of Zn and Cd 1.6 to 3.2 eV too high.", "Energies are from the Fermi level, and states are counted down to −12 eV, or −17 for Zn 3d. A shell may have gaps between its marks, so its centre is a mean and needn't be a level. Weight in a distant band can pull a mark far out, and the centre too.", "Densities of states are of both spins, and are converged to about 5%, except beside narrow peaks and in dips. Those at the Fermi level are averaged over about 0.1 eV, so beside a steep edge they take in its tail."], "caution": "Some of these results are doubtful; see the notes after them.", "structure": {"cell": {"a": 3.632, "c": 6.988}, "sites": [["Ni", "2a", 0, 0, 0], ["Cu", "2b", 0, 0, 0.5], ["Cu", "2c", 0, 0.5, 0.25], ["Zn", "2d", 0, 0.5, 0.75]], "relaxed_in": "r²SCAN", "starting_structure": "a calculated one from the Alexandria database"}, "values": {"filled_shells": {"Ni 3d": {"electrons_per_atom": 9.1, "centre_eV": -1.54, "lower_mark_eV": -3.6, "upper_mark_eV": -0.7}, "Cu 3d": {"electrons_per_atom": 9.8, "centre_eV": -3.21, "lower_mark_eV": -4.4, "upper_mark_eV": -1.8}, "Zn 3d": {"electrons_per_atom": 10.0, "centre_eV": -7.55, "lower_mark_eV": -7.8, "upper_mark_eV": -6.9}}, "states_at_the_fermi_level_per_eV_per_atom": 0.3, "mean_states_per_eV_per_atom_in_ranges_from_the_fermi_level": {"−1.5 to 0 eV": 1.25, "−0.3 to 0 eV": 0.33, "0 to 0.3 eV": 0.31, "0 to 1.5 eV": 0.31}, "shares_at_the_fermi_level_percent": {"Ni 3d": 37, "Cu 3d": 14, "Zn 3d": 1, "the rest": 49}, "states_at_the_fermi_level_per_eV_per_atom_of_its_element": {"Ni 3d": 0.45, "Cu 3d": 0.082, "Zn 3d": 0.009}}, "ground_state": {"method": "r²SCAN", "program": "our DFT code", "energy_above_hull_meV_per_atom": 27, "magnetic_order": "none"}, "notes_on_the_results": {"notes": ["Within 1.5 eV of the Fermi level the density of states, per eV and atom and averaged over about 0.1 eV, is highest (2.79) at −1.10 eV. It stays above half of that from −1.63 to −0.83 eV, which reaches beyond those 1.5 eV. Within 1.5 eV of the Fermi level it is lowest (0.26) at the upper end of that range.", "The rest of the states lies in shells that aren't named, such as most elements' outer s, or in no orbital, as between the atoms. At the Fermi level it is so large that the named shells are a poor description. Most metals' empty p shells aren't projected on, so their neighbours' counts and shares take in part of that weight.", "The remaining notes are on the crystal's structure and ground state.", "Another structure of this formula, a measured one (COD 2310325) in space group P4/mmm, lies 21 meV per atom below the crystal."]}, "run_times": {"this_property": ["Our DFT code, r²SCAN single point with density of states (4 atoms, 11×11×11 k-mesh, 20×20×20 k-mesh for the density of states): 49 s on 4 vCPUs (AMD EPYC)."]}}